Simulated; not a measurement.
{"property": "core-level binding energies and their shifts (XPS)", "surface": "bare Mo(110)", "species": "SiMe3(OEt) (ethoxytrimethylsilane), adsorbed whole. Its O is bonded to 1 Mo of the surface.", "structure_from": "r²SCAN+rVV10 in our DFT code relaxed it, after a search with a learned potential. It's the lowest structure found in which the adsorbate stays whole, and its reactions, which may lead lower, weren't searched for. In that functional it lies at -1.13 eV from the clean slab and the free adsorbate.", "series": ["Core levels after adsorption of trimethylsilyl compounds, Me3SiX, on bare Mo(110), changing the group X", "Core levels after adsorption of SiMe3(OEt) on the close-packed faces of bare metals, changing the metal", "Core levels after adsorption of SiMe3(OEt) on the metals, nitrides and oxides that meet in selective deposition, changing the surface"], "slab": "The slab was cut from the bulk crystal, with 4 atomic layers. The lowest 2 are held at the bulk's places. Here its cell has 64 Mo, Si, 5 C, 14 H and O in all, on 1.12 nm², which makes 0.89 of the added species per nm².", "definition": "A binding energy is the energy that takes one electron out of that atom's core shell, with the other electrons relaxed and the nuclei held, as in the main line of an X-ray photoelectron spectrum (XPS). It counts from the Fermi level. For a shift from a gas, the clean face's work function is added. A shift is this line less the other, so that a positive one is a higher binding energy. Its initial-state part is the change in the depth of the shell's Kohn–Sham level without a hole, and its final-state part is the rest, which is negative where the hole is better screened. Satellites, multiplets and vibrations are left out.", "method": "Plane-wave PAW DFT in VASP 6.6.1, in r²SCAN, RPBE and PBEsol, all on that one structure, with a cutoff of 450 eV, real-space projectors, Gaussian smearing of 0.15 eV, a Γ-centred 3×3 mesh, and the Coulomb kernel cut off across the vacuum. The PAW files are Mo_sv, Si_GW, C, H and O. Each energy is the difference of two self-consistent total energies, with and without the hole (ΔSCF). The hole is spherical and has no spin, and the rest of the core is frozen. The runs have no spin. The electron goes to the Fermi level. Our own classical correction, for a charge and its mirror image with the calculated dipole, takes out the repulsion of the hole's periodic images. Charges are Bader's, from critic2, and count the hole's own. They're only a rough guide to a shift, since a hole makes its atom's basin swell, and the border between two atoms of one element moves easily. So a species' gain of Bader electrons overstates what the hole draws from the slab, most of all where its atom is bonded to the surface. A bond here is a distance within about 0.4 Å of the sum of two covalent radii.", "scale": "The calculation gives only differences, so each functional is made to match one measured line of each element, which no shift depends on: Si 2p3/2 at 107.1 eV in SiH4 gas (our estimate from the 107.3 eV that Ozaki et al., 2016 give for Si 2p, which we take for the doublet's centre); O 1s at 539.9 eV in H2O gas (as given by Ozaki et al., 2016); C 1s at 290.84 eV in CH4 gas (as given by Wang and Chong, 2025); Mo 3d5/2 at 227.9 eV from the Fermi level in molybdenum (as given by the X-Ray Data Booklet).", "known_errors": "Our lab check was on faces of metals, clean and with atoms or small molecules. r²SCAN missed 19 measured shifts of the substrate's own top atoms by 0.07 eV on average, or 20% of their mean size (RPBE by 0.06 eV and PBEsol by 0.06 eV), and by 0.1 at most, and had the right sign in 15 of the 15 of 0.2 eV or more. It missed 34 binding energies by 0.20 eV on average, or 0.05% (RPBE by 0.26 eV and PBEsol by 0.27 eV), and by 0.7 at most. In a change of those from one species or surface to another it missed by 0.29 eV, or 23% of the changes' mean size. That met our own marks. It had no case like this one, with such a species on this sort of substrate, so these values' errors may be larger. On the molecules by which we chose the PAW files, r²SCAN's shifts differed on average from those of all-electron PySCF, whose whole core relaxes, by 0.18 eV for Si (7%; 6 molecules; 0.11 eV in the final-state part alone), 0.03 eV for O (2%; 8 molecules; 0.05 eV in the final-state part alone), 0.05 eV for C (1%; 10 molecules; 0.03 eV in the final-state part alone) and 0.17 eV for Mo (3%; 4 molecules; 0.04 eV in the final-state part alone). In tests on Al, Cu or Ru, a line moved by 0.02 eV on average and 0.07 at most with the holes twice as far apart, at the same coverage (6 holes, in PBEsol); by 0.01 eV on average and 0.02 at most with a finer k-mesh (6 holes, in PBEsol); by 0.04 eV on average and 0.14 at most with a cutoff of 600 eV and exact projectors (6 holes, in r²SCAN). At the top of a tall species the holes' distance moved one by 0.11 eV. No thicker slab of a metal was tested. No shift of a surface species from a free molecule was checked against measurements, and such a one also has the error of the face's vacuum level. The lines are for this coverage, and include the field of the species in the other cells. In three PBEsol tests outside metals, a quarter of the coverage moved a line by 0.14 to 0.37 eV, or 14 to 27% of the species' change to the vacuum level. A line also depends on its structure: bonds 0.02 Å shorter moved one molecule's Hf 4f by 0.22 eV.", "substrate": {"about": "Its own lines are of a hole in a supercell of 64 atoms of the bulk crystal, at the slab's calculated lattice. The scales' crystals have lattices of their own, so even a pure metal's line can differ a little from the one that sets its scale.", "binding_energy_eV": {"Mo 3d5/2": {"r²SCAN": 227.9, "RPBE": 227.9, "PBEsol": 227.9}}, "clean_face's_work_function_eV": {"r²SCAN": 4.63, "RPBE": 4.45, "PBEsol": 4.74}, "work_function_with_the_species_in_r²SCAN_eV": 3.31}, "lines": [{"line": "Si 2p3/2", "atom": "Si1", "which_is": "Si in SiMe3(OEt), bonded to O and 3 C", "atoms_like_it_with_itself": 1, "bond_lengths_ang": {"O": [1.71], "C": [1.86, 1.86, 1.87]}, "height_over_the_clean_face's_outermost_heavy_atom_ang": 3.5, "doubt": "With a hole in every cell the work function is under 2 eV, so the species probably draws too many electrons. In one such test, putting the holes twice as far apart cut those by 30%, and the line by 0.11 eV.", "binding_energy_eV": {"r²SCAN": 101.71, "RPBE": 101.62, "PBEsol": 101.53}, "shifts": [{"from": "free SiMe3(OEt)'s Si bonded to O and 3 C", "eV": {"r²SCAN": 0.1, "RPBE": -0.09, "PBEsol": 0.04}, "initial-state_part_in_r²SCAN_eV": 1.96, "final-state_part_in_r²SCAN_eV": -1.86}], "in_r²SCAN": {"bader_charge_without_and_with_the_hole_e": [2.88, 2.16], "species'_gain_of_bader_electrons_with_the_hole": 0.42, "correction_for_the_hole's_images_already_included_eV": -0.08}}, {"line": "O 1s", "atom": "O2", "which_is": "O in SiMe3(OEt), bonded to C and Si, and to Mo of the surface", "atoms_like_it_with_itself": 1, "bond_lengths_ang": {"C": [1.45], "Si": [1.71], "surface Mo": [2.36]}, "height_over_the_clean_face's_outermost_heavy_atom_ang": 2.5, "binding_energy_eV": {"r²SCAN": 532.89, "RPBE": 532.79, "PBEsol": 532.87}, "shifts": [{"from": "free SiMe3(OEt)'s O bonded to C and Si", "eV": {"r²SCAN": 0.18, "RPBE": -0.01, "PBEsol": 0.17}, "initial-state_part_in_r²SCAN_eV": 2.65, "final-state_part_in_r²SCAN_eV": -2.47}], "in_r²SCAN": {"bader_charge_without_and_with_the_hole_e": [-1.39, -0.83], "species'_gain_of_bader_electrons_with_the_hole": 0.36, "correction_for_the_hole's_images_already_included_eV": -0.04}}, {"line": "C 1s", "atom": "C3", "which_is": "C in SiMe3(OEt), bonded to 3 H and Si", "atoms_like_it_with_itself": 3, "bond_lengths_ang": {"H": [1.09, 1.09, 1.09], "Si": [1.87]}, "height_over_the_clean_face's_outermost_heavy_atom_ang": 5.2, "doubt": "With a hole in every cell the work function is under 2 eV, so the species probably draws too many electrons. In one such test, putting the holes twice as far apart cut those by 30%, and the line by 0.11 eV. The hole draws much of an electron from the slab, although it lies over 4 Å above the surface. That state may be weak in a spectrum, whose main line would then lie higher.", "binding_energy_eV": {"r²SCAN": 285.46, "RPBE": 285.36, "PBEsol": 285.33}, "shifts": [{"from": "free SiMe3(OEt)'s C bonded to 3 H and Si", "eV": {"r²SCAN": 0.33, "RPBE": 0.08, "PBEsol": 0.26}, "initial-state_part_in_r²SCAN_eV": 1.68, "final-state_part_in_r²SCAN_eV": -1.35}], "in_r²SCAN": {"bader_charge_without_and_with_the_hole_e": [-0.76, -1.43], "species'_gain_of_bader_electrons_with_the_hole": 0.54, "range_of_the_like_atoms'_initial-state_shifts_from_this_one_eV": [-0.25, 0.13], "correction_for_the_hole's_images_already_included_eV": -0.11}}, {"line": "C 1s", "atom": "C4", "which_is": "C in SiMe3(OEt), bonded to 2 H, O and C", "atoms_like_it_with_itself": 1, "bond_lengths_ang": {"H": [1.09, 1.1], "O": [1.45], "C": [1.51]}, "height_over_the_clean_face's_outermost_heavy_atom_ang": 3.0, "binding_energy_eV": {"r²SCAN": 286.63, "RPBE": 286.52, "PBEsol": 286.48}, "shifts": [{"from": "free SiMe3(OEt)'s C bonded to 2 H, O and C", "eV": {"r²SCAN": -0.77, "RPBE": -0.95, "PBEsol": -0.8}, "initial-state_part_in_r²SCAN_eV": 1.8, "final-state_part_in_r²SCAN_eV": -2.57}], "in_r²SCAN": {"bader_charge_without_and_with_the_hole_e": [0.44, -0.61], "species'_gain_of_bader_electrons_with_the_hole": 0.45, "correction_for_the_hole's_images_already_included_eV": -0.04}}, {"line": "C 1s", "atom": "C5", "which_is": "C in SiMe3(OEt), bonded to 3 H and C", "atoms_like_it_with_itself": 1, "bond_lengths_ang": {"H": [1.09, 1.09, 1.1], "C": [1.51]}, "height_over_the_clean_face's_outermost_heavy_atom_ang": 3.5, "binding_energy_eV": {"r²SCAN": 285.23, "RPBE": 285.2, "PBEsol": 285.1}, "shifts": [{"from": "free SiMe3(OEt)'s C bonded to 3 H and C", "eV": {"r²SCAN": -0.65, "RPBE": -0.83, "PBEsol": -0.7}, "initial-state_part_in_r²SCAN_eV": 1.58, "final-state_part_in_r²SCAN_eV": -2.23}], "in_r²SCAN": {"bader_charge_without_and_with_the_hole_e": [0.07, -1.14], "species'_gain_of_bader_electrons_with_the_hole": 0.38, "correction_for_the_hole's_images_already_included_eV": -0.06}}, {"line": "Mo 3d5/2", "atom": "Mo6", "which_is": "surface Mo bonded to 10 Mo, and to O of the species", "atoms_like_it_with_itself": 1, "bond_lengths_ang": {"Mo": "2.72 to 3.17", "species O": [2.36]}, "height_over_the_clean_face's_outermost_heavy_atom_ang": 0.1, "binding_energy_eV": {"r²SCAN": 227.85, "RPBE": 227.83, "PBEsol": 227.84}, "shifts": [{"from": "the substrate's own line", "eV": {"r²SCAN": -0.04, "RPBE": -0.07, "PBEsol": -0.05}, "initial-state_part_in_r²SCAN_eV": 0.12, "final-state_part_in_r²SCAN_eV": -0.16}], "in_r²SCAN": {"bader_charge_without_and_with_the_hole_e": [0.16, -0.27], "correction_for_the_hole's_images_already_included_eV": 0.0}}], "agreement_of_the_functionals": {"shifts_whose_sign_they_agree_on": 2, "shifts_whose_sign_they_disagree_on": 0, "other_shifts_within_0.1_eV_of_zero_in_one_or_more": 4, "their_mean_span": "0.17 eV, or 48% of the shifts' mean size"}, "clean_face's_top_atoms'_binding_energies_in_r²SCAN_eV": ["Mo bonded to 10 Mo, 0.0 Å deep: 227.71", "Mo bonded to 14 Mo, 2.1 Å deep: 228.03"], "structure": {"about": "In Å, with z along the outward normal. The atoms with lines are numbered, and the rest of the species and the slab's nearest atoms follow.", "cell_ang": [[10.891, 0.0, 0.0], [-3.63, 10.268, 0.0], [0.0, 0.0, 23.0]], "atoms": ["Si1 0.00 0.00 0.00", "O2 0.07 1.34 -1.05", "C3 -0.58 0.58 1.68", "C4 0.10 2.67 -0.47", "C5 1.48 3.06 0.00", "Mo6 0.37 1.20 -3.39", "H -0.63 -0.29 2.33", "H 0.09 1.30 2.15", "H -1.58 1.02 1.64", "C 1.67 -0.79 0.15", "H 2.45 -0.06 0.38", "H 1.98 -1.30 -0.77", "H 1.66 -1.54 0.94", "C -1.27 -1.19 -0.66", "H -2.10 -0.67 -1.15", "H -0.79 -1.92 -1.36", "H -1.71 -1.81 0.12", "H 1.81 2.44 0.84", "H 2.21 2.95 -0.81", "H 1.48 4.10 0.32", "H -0.64 2.72 0.33", "H -0.25 3.37 -1.25", "Mo -1.47 -1.37 -3.46", "Mo -0.55 3.79 -3.53", "Mo 3.09 1.21 -3.52", "Mo 1.29 -1.37 -3.53", "Mo -0.54 -0.08 -5.63", "Mo 1.27 2.48 -5.64", "Mo -2.39 1.22 -3.54", "Mo 2.19 3.78 -3.52", "Mo -0.54 -3.95 -3.52", "Mo 2.16 -0.07 -5.63", "Mo -1.44 2.48 -5.63", "Mo 6.70 -1.37 -3.52", "Mo 4.00 -1.36 -3.51"]}, "run_times": ["the ground state of a slab in VASP, in PBEsol and then RPBE and then r²SCAN (85 atoms): 4,167 s on 16 vCPUs (AMD EPYC).", "a core hole of a slab in VASP, in PBEsol and then RPBE and then r²SCAN, 6 runs (85 atoms): 2,330 to 4,920 s each on 16 vCPUs (AMD EPYC, Intel Xeon)."]}